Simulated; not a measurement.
{"formula": "LaNiPdSi2", "space_group": "I-4m2", "property": "electric field gradients and quadrupole couplings", "method": {"name": "r²SCAN", "program": "our DFT code", "known_error": "In our tests on 74 crystals, 83 quadrupole couplings of various elements lay typically 10% from the measured ones, and within 25% four times in five, though small ones can be far off."}, "notes": ["The gradients are for atoms at rest. Vzz is the tensor's principal value of largest size. A coupling is the size of eQVzz/h, for the isotope's tabulated quadrupole moment Q (Stone, IAEA, INDC(NDS)-0833, 2021).", "The gradient at Pd is what is left of large parts that cancel. In our repeats of gradients over 0.3 × 10²¹ V/m² that passed our other checks, our DFT code's and VASP's sizes differed by over a quarter at 3 of 36 sites of Pd and 12 of 55 of Pt.", "The gradient at Ni is less sure than the known error says. In our repeats of gradients over 0.3 × 10²¹ V/m² that passed our other checks, our DFT code's and VASP's sizes differed by over a quarter at 17 of 48 sites of Ni and 12 of 44 of Ir, against 4% of all others."], "caution": "Some of these results are doubtful; see the notes after them.", "structure": {"cell": {"a": 4.206, "c": 9.8}, "sites": [["La", "2a", 0, 0, 0], ["Ni", "2c", 0, 0.5, 0.25], ["Pd", "2d", 0, 0.5, 0.75], ["Si", "4e", 0, 0, 0.3731]], "relaxed_in": "r²SCAN", "starting_structure": "a calculated one from the Alexandria database"}, "values": {"sites": {"La": {"Vzz_1e21_V_per_m2": -0.43, "asymmetry": 0.0, "Vzz_axis": "along c", "isotope": "139La", "quadrupole_coupling_size_MHz": 2.16, "highest_NQR_line_MHz": 0.462}, "Ni": {"Vzz_1e21_V_per_m2": 0.19, "asymmetry": 0.0, "isotope": "61Ni", "quadrupole_coupling_size_MHz": 0.733, "highest_NQR_line_MHz": 0.367}, "Pd": {"Vzz_1e21_V_per_m2": 1.67, "asymmetry": 0.0, "isotope": "105Pd", "quadrupole_coupling_size_MHz": 26.7, "highest_NQR_line_MHz": 8.0}, "Si": {"Vzz_1e21_V_per_m2": 2.37, "asymmetry": 0.14}}}, "ground_state": {"method": "r²SCAN", "program": "our DFT code", "energy_above_hull_meV_per_atom": 32, "magnetic_order": "none"}, "notes_on_the_results": {"notes": ["At La, a coarser mesh of k-points changes the gradient by 10%.", "At Ni, Pd and Si, a coarser mesh of k-points may change the gradient by up to a quarter, or by 0.04 × 10²¹ V/m² where it is small."]}, "run_times": {"this_property": ["Our DFT code, r²SCAN single point with electric field gradients, 2 runs (5 atoms): 26 s (2,025 k-points) and 52 s (4,800 k-points) on 4 vCPUs (AMD EPYC)."]}}